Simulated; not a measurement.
{"formula": "FeAl", "space_group": "P4/mmm", "property": "an error bar on a formation energy", "method": {"name": "BEEF-vdW's ensemble, starting from the crystal as relaxed in r²SCAN", "program": "VASP 6.6.1", "settings": {"compare": "elements"}, "run_in": "BEEF-vdW", "as_run": ["Energies in BEEF-vdW, by VASP. Each spread is one standard deviation over its ensemble of functionals, with the structures and densities held.", "The crystal was relaxed again in BEEF-vdW, from its ground state's magnetic order, and its volume fell by 3.6%."], "by_quantity": ["formation energy: BEEF-vdW, with its ensemble's spread"], "in_general": "The crystal, its elements and competing phases are relaxed in BEEF-vdW, a trained functional with an ensemble of variants (Wellendorff et al., 2012). Of our 124 nonmagnetic compounds, 65% had a measured enthalpy within one spread. BEEF-vdW's formation enthalpies were 0.18 eV per atom too shallow for insulators, 0.12 for carbides, nitrides and borides, and about right for intermetallics. The spread misses errors that all variants share, as in NiO. VASP gives the energies, their parts, forces and stresses, and ASE makes the ensemble's members from the parts. Our own scripts step the structures to their minima, take differences between phases, and work out the members' spread and shares."}, "notes": ["Energies in BEEF-vdW, by VASP. Each spread is one standard deviation over its ensemble of functionals, with the structures and densities held.", "It wasn't set against any competing phase.", "All the ensemble's functionals are GGAs, so its spread leaves out what a U or exact exchange would do to d or f electrons with moments. Our 124 test compounds had no moments."], "values": {"formation_energy_in_BEEF-vdW_in_eV_per_atom": -0.295, "spread_of_the_formation_energy_over_BEEF-vdW's_ensemble_in_eV_per_atom": 0.051}, "structure": {"cell": {"a": 3.052, "c": 2.711}, "sites": [["Fe", "1a", 0, 0, 0], ["Al", "1d", 0.5, 0.5, 0.5]], "relaxed_in": "r²SCAN", "starting_structure": "a measured one from the Crystallography Open Database"}, "notes_on_the_results": {"notes": ["The crystal was relaxed again in BEEF-vdW, from its ground state's magnetic order, and its volume fell by 3.6%.", "Formation energy: −0.295 eV per atom, with a spread of 0.051, from ferromagnetic bcc Fe (space group Im-3m) and fcc Al (space group Fm-3m)."], "on_the_method": {"uncertainty_of_the_calculation": {"formation energy": "0.05 eV per atom"}}}, "run_times": {"this_calculation": ["VASP, BEEF-vdW single point (4 atoms, 90 k-points, spin-polarised, light settings): 15 s on 16 vCPUs (Intel Xeon).", "The learned potential PET-OMat, finite-difference Hessian to precondition DFT's relaxation, 2 runs (4 atoms): 9 s each on 4 vCPUs (AMD EPYC).", "VASP, BEEF-vdW relaxation, 2 runs (4 atoms, spin-polarised): 1.9 min (384 k-points, 5 steps) and 4.9 min (2,106 k-points, 4 steps) on 16 vCPUs (Intel Xeon).", "VASP, BEEF-vdW single point with its error ensemble, 3 runs: from 16 s (1 atom, 19×19×19 k-mesh) to 2.2 min (4 atoms, 2,106 k-points, spin-polarised) on 16 vCPUs (AMD EPYC), summing to 3.0 min.", "Together these used 2.7 vCPU-hours."]}}